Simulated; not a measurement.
{"formula": "NiSeO3", "space_group": "Pnma", "property": "Raman spectrum", "method": {"name": "harmonic modes at Γ, from force constants by displacements in r²SCAN+U, and Raman tensors by perturbation theory in PBEsol, with Placzek's formula for a powder's areas at 532 nm and 300 K, off resonance", "program": "The DFT code, with our own scripts for the modes, their symmetries and their areas", "known_error": "In our tests on 11 magnets with a gap, ten of them with a U, half of 62 measured Raman lines were met within 1.2%, and nine in ten within 3.8%."}, "notes": ["Strongest means of largest area. Widths aren't calculated, and a narrow line may stand taller.", "At third order the DFT code takes a magnet only in a GGA without a U, whose gap is usually far too narrow, and the response may then be several times too large. So the lines' areas, the permittivity and any longitudinal frequency are unsettled, and nothing that rests on them counts as a value.", "Only a few kinds of bond are examined in naming a mode's motion, so it may also stretch others.", "Scattering by magnons is left out.", "The remaining notes are on the crystal's structure and ground state.", "A real form can lie above another if it is made at high pressure or temperature. DFT can also misrank two forms, as r²SCAN puts rutile above anatase, and hcp Co above bcc.", "In our tests on oxides of divalent Mn or Ni, the gap in r²SCAN with a U was mostly too narrow, by up to 1.8 eV.", "r²SCAN+U can choose the wrong magnetic order, or give one to a crystal that really has none."], "caution": "Some of these results are doubtful; see the notes after them.", "values": {"lines_allowed_by_symmetry": 24, "strongest_line_cm-1": null, "strongest_line_percent_of_area": null, "strongest_line_efficiency_1e-9_per_cm_per_sr": null, "total_efficiency_1e-9_per_cm_per_sr": null, "lines": [{"frequency_cm-1": 153, "symmetry": "Ag", "area_percent_of_strongest": null, "kinetic_energy_and_motion": "Se 76%, O 24%; shifts SeO₃ groups"}, {"frequency_cm-1": 159, "symmetry": "B3g", "area_percent_of_strongest": null, "kinetic_energy_and_motion": "Se 73%, O 27%; shifts SeO₃ groups"}, {"frequency_cm-1": 165, "symmetry": "B2g", "area_percent_of_strongest": null, "kinetic_energy_and_motion": "Se 77%, O 23%; shifts SeO₃ groups"}, {"frequency_cm-1": 170, "symmetry": "B1g", "area_percent_of_strongest": null, "kinetic_energy_and_motion": "Se 72%, O 28%; shifts SeO₃ groups"}, {"frequency_cm-1": 189, "symmetry": "Ag", "area_percent_of_strongest": null, "kinetic_energy_and_motion": "Se 70%, O 30%; shifts SeO₃ groups"}, {"frequency_cm-1": 211, "symmetry": "B2g", "area_percent_of_strongest": null, "kinetic_energy_and_motion": "Se 81%, O 19%; shifts SeO₃ groups"}, {"frequency_cm-1": 256, "symmetry": "Ag", "area_percent_of_strongest": null, "kinetic_energy_and_motion": "O 90%; turns SeO₃ groups"}, {"frequency_cm-1": 288, "symmetry": "B2g", "area_percent_of_strongest": null, "kinetic_energy_and_motion": "O 94%; turns SeO₃ groups"}, {"frequency_cm-1": 302, "symmetry": "B1g", "area_percent_of_strongest": null, "kinetic_energy_and_motion": "O 95%; turns SeO₃ groups"}, {"frequency_cm-1": 312, "symmetry": "B3g", "area_percent_of_strongest": null, "kinetic_energy_and_motion": "O 98%; turns SeO₃ groups"}, {"frequency_cm-1": 330, "symmetry": "B1g", "area_percent_of_strongest": null, "kinetic_energy_and_motion": "O 96%; turns SeO₃ groups"}, {"frequency_cm-1": 389, "symmetry": "Ag", "area_percent_of_strongest": null, "kinetic_energy_and_motion": "O 92%; bends SeO₃ groups"}, {"frequency_cm-1": 421, "symmetry": "B2g", "area_percent_of_strongest": null, "kinetic_energy_and_motion": "O 95%; bends SeO₃ groups"}, {"frequency_cm-1": 422, "symmetry": "B3g", "area_percent_of_strongest": null, "kinetic_energy_and_motion": "O 99%; turns SeO₃ groups"}, {"frequency_cm-1": 430, "symmetry": "B1g", "area_percent_of_strongest": null, "kinetic_energy_and_motion": "O 100%; bends SeO₃ groups"}, {"frequency_cm-1": 434, "symmetry": "B3g", "area_percent_of_strongest": null, "kinetic_energy_and_motion": "O 94%; bends SeO₃ groups"}, {"frequency_cm-1": 455, "symmetry": "Ag", "area_percent_of_strongest": null, "kinetic_energy_and_motion": "O 90%; bends SeO₃ groups"}, {"frequency_cm-1": 507, "symmetry": "B2g", "area_percent_of_strongest": null, "kinetic_energy_and_motion": "O 94%; bends SeO₃ groups"}, {"frequency_cm-1": 655, "symmetry": "B3g", "area_percent_of_strongest": null, "kinetic_energy_and_motion": "O 82%, Se 18%; stretches Se–O antisymmetrically"}, {"frequency_cm-1": 666, "symmetry": "Ag", "area_percent_of_strongest": null, "kinetic_energy_and_motion": "O 84%, Se 16%; stretches Se–O antisymmetrically"}, {"frequency_cm-1": 677, "symmetry": "B2g", "area_percent_of_strongest": null, "kinetic_energy_and_motion": "O 85%, Se 15%; stretches Se–O antisymmetrically"}, {"frequency_cm-1": 740, "symmetry": "Ag", "area_percent_of_strongest": null, "kinetic_energy_and_motion": "O 90%; stretches Se–O symmetrically"}, {"frequency_cm-1": 740, "symmetry": "B1g", "area_percent_of_strongest": null, "kinetic_energy_and_motion": "O 81%, Se 19%; stretches Se–O antisymmetrically"}, {"frequency_cm-1": 749, "symmetry": "B2g", "area_percent_of_strongest": null, "kinetic_energy_and_motion": "O 90%; stretches Se–O symmetrically"}], "optical_modes_by_where_symmetry_allows_them": {"Raman": "7Ag + 5B1g + 7B2g + 5B3g", "infrared": "9B1u + 7B2u + 9B3u", "neither Raman nor infrared": "8Au"}, "mean_electronic_permittivity_in_PBEsol": null}, "structure": {"cell": {"a": 5.903, "b": 7.548, "c": 4.949}, "sites": [["Ni", "4a", 0, 0, 0], ["Se", "4c", 0.0212, 0.25, 0.4805], ["O", "4c", 0.0719, 0.25, 0.8237], ["O", "8d", 0.183, 0.0753, 0.361]], "relaxed_in": "r²SCAN+U (U = 2.4 eV on Ni)", "starting_structure": "a calculated one from the Materials Project"}, "ground_state": {"method": "r²SCAN+U", "program": "dft", "energy_above_hull_meV_per_atom": 17, "magnetic_order": "antiferromagnetic"}, "notes_on_the_results": {"notes": ["By the unsettled areas, the line of largest area, at 740 cm⁻¹ and of symmetry Ag, has an efficiency of 3117 × 10⁻⁹ per cm and steradian, and 52% of the area of all the lines. Together, they have 5958 × 10⁻⁹ per cm and steradian.", "In the vibration at 740 cm⁻¹, with the largest move of an atom taken as 0.1 Å, the first-order changes of length include +0.11 Å for Se–O (1.72 to 1.73 Å long) and −0.07 to −0.01 Å for Ni–O (2.07 to 2.16 Å long, and changing most at 2.07).", "For the three strongest lines by the unsettled areas, the sites with at least 15% of the kinetic energy are: O2 (62%) and O1 (29%) in the Ag line at 740 cm⁻¹; O1 (48%), O2 (36%) and Se (15%) in the B2g line at 677 cm⁻¹; O1 (71%) and O2 (19%) in the Ag line at 256 cm⁻¹. An element's sites are numbered in the structure's order.", "With a least direct gap of only 1.12 eV in PBEsol, the Raman strengths are rough, and in our test a gap of 1.2 eV gave ZnO the wrong strongest line. They grow fast as a gap narrows, so any error in the gap shows in them, and a laser of 2.33 eV that is near the real gap, or above it, gives other strengths, by resonance.", "A separate calculation of its harmonic spectrum, by frozen waves, found no imaginary mode at its own wavevectors.", "The remaining notes are on the crystal's structure and ground state.", "The crystal lies 17 meV per atom above another structure of this formula, one from the Materials Project in space group C2/c."]}, "run_times": {"this_property": ["r²SCAN+U finite-difference Γ-point phonons with their ground state (20 atoms, 54 k-points, spin-polarised): 17 min on 16 vCPUs (AMD EPYC).", "PBEsol single point (20 atoms, 54 k-points, spin-polarised): 18 s on 4 vCPUs (AMD EPYC).", "PBEsol single point (20 atoms, 180 k-points, spin-polarised): 16 s on 16 vCPUs (AMD EPYC).", "PBEsol DFPT Raman tensors and χ⁽²⁾ with their ground state (20 atoms, 60 k-points, 384-point k-mesh for the field's response in a reduced basis, spin-polarised): 2.4 h on 16 vCPUs (AMD EPYC).", "PBEsol single point with band energies, 3 runs (20 atoms, 180 k-points, spin-polarised): from 13 s (bands at 20 k-points) to 21 s (bands at 101 k-points) on 16 vCPUs (AMD EPYC), summing to 50 s.", "Together these used 43 vCPU-hours."]}}